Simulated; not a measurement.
{"formula": "KCoTiSe3", "space_group": "P2_1/m", "property": "refractive index and optical absorption", "method": {"name": "r²SCAN by independent particles, moved to HSE06's gap, without excitons, local fields, phonons or spin–orbit coupling", "program": "dft", "known_error": "We have no test on magnets, and in our tests on 54 other crystals with direct gaps over 1.2 eV, it missed the refractive index measured below the gap by 3% on average."}, "notes": ["In a magnet one shift for all transitions is crude, and those within an ion's own shell, which colour many such crystals, are missing.", "HSE06 can open a false gap in a magnetic chalcogenide, pnictide or intermetallic compound of V, Cr, Fe, Co or Ni that is really a metal, or make a real gap far too wide: in one of our tests three times the measured one.", "The onsets share the error of HSE06's gap. In our tests on 44 magnetic insulators of 3d metals, HSE06 missed the measured gap, mostly an edge of absorption, by 0.7 eV on average, and was usually too wide.", "The remaining notes are on the crystal's structure and ground state.", "r²SCAN's large moments can open a gap in a chalcogenide or pnictide of Fe, Co or Ni that is really a metal, as FeSe is, though a real gap may also be over twice as wide.", "r²SCAN can choose the wrong magnetic order, or give one to a crystal that really has none."], "caution": "The crystal's structure or ground state is in some doubt; see the notes after the results.", "values": {"refractive_index_at_long_wavelengths": 3.24, "electronic_permittivity": 10.5, "refractive_index_at_589_nm": 3.14, "refractive_index_at_589_nm_by_polarisation": {"at 5° from a": 2.76, "nearly perpendicular to the ab plane": 3.43, "along b": 3.26}, "birefringence_at_long_wavelengths": 1.078, "birefringence_at_589_nm": 0.667, "abbe_number": null, "onset_of_direct_absorption_at_1_per_μm_eV": 0.94, "onset_above_band_gap_eV": 0.11, "onset_of_direct_absorption_at_10_per_μm_eV": 1.23, "direct_absorption_at_589_nm_per_μm": 29, "efficiency_of_an_ideal_solar_cell_0.5_μm_thick_by_direct_absorption_percent": 25.6}, "structure": {"cell": {"a": 8.589, "b": 3.728, "c": 9.549, "beta": 113.27}, "sites": [["K", "2e", 0.2358, 0.25, 0.254], ["Co", "2e", 0.0789, 0.25, 0.607], ["Ti", "2e", 0.6923, 0.25, 0.1648], ["Se", "2e", 0.1144, 0.25, 0.8654], ["Se", "2e", 0.5313, 0.25, 0.8628], ["Se", "2e", 0.7717, 0.25, 0.4497]], "relaxed_in": "r²SCAN", "starting_structure": "a calculated one from the Alexandria database"}, "ground_state": {"method": "r²SCAN", "program": "dft", "energy_above_hull_meV_per_atom": 0, "magnetic_order": "antiferromagnetic"}, "notes_on_the_results": {"notes": ["Every transition is moved up by 0.45 eV, which makes the least direct gap 0.94 eV, as in HSE06. The band gap in HSE06 is 0.83 eV, and without phonons nothing is absorbed between the two.", "The transition across r²SCAN's least direct gap, at Γ, is weak: its Kane energy 2|p|²/m is 0.01 eV, as a mean over polarisations. The first transition at that point whose mean Kane energy is 1 eV or more lies 2.71 eV higher.", "Some polarisation reaches 1 per μm at 0.94 eV, and at 1.61 eV all of them do, a spread of 0.67 eV. The first polarisation lies at 53° from c and the last at 31° from a, 89° apart.", "Up to 8 eV, the mean ε₂, smoothed by 0.1 eV, has peaks of 8.7 at 2.1 eV and 6.7 at 4.1 eV.", "Light of 589 nm lies above the direct gap, so the index there is the real part of a complex one, which we haven't tested and which can change fast with the wavelength. The mean index doesn't rise from 656 nm to 486, where it is 3.37 and 2.64, so it has no Abbe number.", "Sunlight (AM1.5G) offers 52.9 mA/cm² above the band gap of 0.83 eV, of which a film 500 nm thick on a mirror, with no reflection at its front, absorbs 51.1 by direct transitions. With only the radiative loss of a perfect absorber with that gap, a film's efficiency would be 25.6%.", "The remaining notes are on the crystal's structure and ground state.", "Against the structure on which the magnetic orders were first compared, the lowest one's relaxation strains the crystal by up to 1.1% and shifts atoms by up to 0.12 Å."]}, "run_times": {"this_property": ["HSE06 single point with band energies, 2 runs (12 atoms, 30 k-points, bands at 9 k-points, spin-polarised): 90 s to 3.0 min each on 16 vCPUs.", "PBEsol+U single point, 8 runs (12 atoms, 12 k-points, spin-polarised): 16 to 33 s each on 4 vCPUs (Intel Xeon), summing to 3.2 min.", "PBEsol+U search for the lowest filling of the orbitals (12 atoms, 12 k-points, spin-polarised, light settings): 6.5 min on 4 vCPUs (Intel Xeon).", "r²SCAN single point with independent-particle optics (12 atoms, 144 k-points, 72-point k-mesh for the optics, 159 bands, k·p interpolation between the k-points, spin-polarised): 87 s on 16 vCPUs (Intel Xeon).", "r²SCAN single point with independent-particle optics (12 atoms, 144 k-points, 1 k-point for the optics, 36 empty bands, spin-polarised): 55 s on 16 vCPUs (AMD EPYC).", "Together these used 2.5 vCPU-hours."]}}